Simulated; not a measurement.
{"series": "Ions by the loss of L from Ir(hfac)L (L neutral), in the gas", "what_changes": "the ligand L", "about": "These values are gathered from the members' own records, and the series may have further members that aren't given here. A pair of members is compared in the methods that have both. The methods disagree on it if two put it in opposite orders, each by more than any stated margin, and it's otherwise too close to tell if one is within that margin. Signs are counted likewise. A percentage is null where the mean size is within the margin. Agreement between methods doesn't show that they're right.", "quantities": [{"quantity": "the threshold at 0 K of dissociative ionisation, in eV", "methods_and_checks": ["A threshold is the least energy that an electron has to bring for the parts at rest, with no barrier or resonance calculated, and a negative one means that the step gives out energy. Single points in PySCF, in a triple-zeta basis with diffuse functions (quadruple zeta for CCSD(T)), on ωB97X-D3(BJ) structures, with a shared spin–orbit shift and, unless the value is vertical, zero-point energy. A member may never have been made. Each ion has the lowest form that any start reached. Other isomers weren't searched for, and may lie lower. The check that follows covers only the members that are marked as within it. On 16 measured thresholds of dissociative ionisation (of halomethanes, three hydrides and three carbonyls), ωB97M-V is off by a mean of 0.25 eV (2.1%), which passes the limit of 3% that was set beforehand, as do its trends."], "members": [{"member": "e⁻ + Ir(hfac)(cod) → Ir(hfac)⁺ + cod + 2 e⁻ (L = cod, 1,5-cyclooctadiene)", "ωB97M-V": 12.9, "PBE0-D3(BJ)": 13.12, "r²SCAN-D4": 13.25, "B2GP-PLYP-D3(BJ)": 13.59}, {"member": "e⁻ + Ir(hfac)(C2H4) → Ir(hfac)⁺ + C2H4 + 2 e⁻ (L = C2H4, ethylene)", "ωB97M-V": 10.27, "PBE0-D3(BJ)": 10.46, "r²SCAN-D4": 10.56, "B2GP-PLYP-D3(BJ)": 10.63}, {"member": "e⁻ + Ir(hfac)(CO) → Ir(hfac)⁺ + CO + 2 e⁻ (L = CO, carbonyl)", "note": "ωB97M-V lies 0.40 eV outside the other functionals' range for this value, so the main value is unsure. In smaller compounds of transition metals where it did so, CCSD(T) usually lay towards the others.", "ωB97M-V": 10.61, "PBE0-D3(BJ)": 11.0, "r²SCAN-D4": 11.25, "B2GP-PLYP-D3(BJ)": 11.18}], "agreement": {"margin": 0.05, "all methods": {"on_each_member's_sign": {"agree": 3, "disagree": 0}, "on_each_pair's_order": {"agree": 3, "disagree": 0}}, "PBE0-D3(BJ) against ωB97M-V": {"on_each_member's_sign": {"agree": 3, "disagree": 0}, "on_each_pair's_order": {"agree": 3, "disagree": 0}, "mean_difference": 0.267, "mean_absolute_difference_as_percent_of_the_mean_size": 2.4, "mean_absolute_difference_in_changes_between_members_as_percent_of_their_mean_size": 7.6}, "r²SCAN-D4 against ωB97M-V": {"on_each_member's_sign": {"agree": 3, "disagree": 0}, "on_each_pair's_order": {"agree": 3, "disagree": 0}, "mean_difference": 0.427, "mean_absolute_difference_as_percent_of_the_mean_size": 3.8, "mean_absolute_difference_in_changes_between_members_as_percent_of_their_mean_size": 13.3}, "B2GP-PLYP-D3(BJ) against ωB97M-V": {"on_each_member's_sign": {"agree": 3, "disagree": 0}, "on_each_pair's_order": {"agree": 3, "disagree": 0}, "mean_difference": 0.54, "mean_absolute_difference_as_percent_of_the_mean_size": 4.8, "mean_absolute_difference_in_changes_between_members_as_percent_of_their_mean_size": 12.5}}}, {"quantity": "the threshold at 0 K of dissociative attachment, with the electron on what remains, in eV", "methods_and_checks": ["A threshold is the least energy that an electron has to bring for the parts at rest, with no barrier or resonance calculated, and a negative one means that the step gives out energy. Single points in PySCF, in a triple-zeta basis with diffuse functions (quadruple zeta for CCSD(T)), on ωB97X-D3(BJ) structures, with a shared spin–orbit shift and, unless the value is vertical, zero-point energy. A member may never have been made. Each ion has the lowest form that any start reached. Other isomers weren't searched for, and may lie lower. Thresholds of attachment aren't checked against measurements."], "members": [{"member": "e⁻ + Ir(hfac)(cod) → Ir(hfac)⁻ + cod (L = cod, 1,5-cyclooctadiene)", "note": "In ωB97M-V, Ir(hfac)⁻ is a mixture of spins (⟨S²⟩ is 1.35, against 0.75 for a pure doublet), and no energy is corrected for that.", "ωB97M-V": 3.34, "PBE0-D3(BJ)": 3.45, "r²SCAN-D4": 3.41, "B2GP-PLYP-D3(BJ)": 4.04}, {"member": "e⁻ + Ir(hfac)(C2H4) → Ir(hfac)⁻ + C2H4 (L = C2H4, ethylene)", "note": "In ωB97M-V, Ir(hfac)⁻ is a mixture of spins (⟨S²⟩ is 1.35, against 0.75 for a pure doublet), and no energy is corrected for that.", "ωB97M-V": 0.71, "PBE0-D3(BJ)": 0.79, "r²SCAN-D4": 0.72, "B2GP-PLYP-D3(BJ)": 1.08}, {"member": "e⁻ + Ir(hfac)(CO) → Ir(hfac)⁻ + CO (L = CO, carbonyl)", "note": "In ωB97M-V, Ir(hfac)⁻ is a mixture of spins (⟨S²⟩ is 1.35, against 0.75 for a pure doublet), and no energy is corrected for that.", "ωB97M-V": 1.05, "PBE0-D3(BJ)": 1.34, "r²SCAN-D4": 1.42, "B2GP-PLYP-D3(BJ)": 1.63}], "agreement": {"margin": 0.05, "all methods": {"on_each_member's_sign": {"agree": 3, "disagree": 0}, "on_each_pair's_order": {"agree": 3, "disagree": 0}}, "PBE0-D3(BJ) against ωB97M-V": {"on_each_member's_sign": {"agree": 3, "disagree": 0}, "on_each_pair's_order": {"agree": 3, "disagree": 0}, "mean_difference": 0.16, "mean_absolute_difference_as_percent_of_the_mean_size": 9.4, "mean_absolute_difference_in_changes_between_members_as_percent_of_their_mean_size": 8.0}, "r²SCAN-D4 against ωB97M-V": {"on_each_member's_sign": {"agree": 3, "disagree": 0}, "on_each_pair's_order": {"agree": 3, "disagree": 0}, "mean_difference": 0.15, "mean_absolute_difference_as_percent_of_the_mean_size": 8.8, "mean_absolute_difference_in_changes_between_members_as_percent_of_their_mean_size": 13.7}, "B2GP-PLYP-D3(BJ) against ωB97M-V": {"on_each_member's_sign": {"agree": 3, "disagree": 0}, "on_each_pair's_order": {"agree": 3, "disagree": 0}, "mean_difference": 0.55, "mean_absolute_difference_as_percent_of_the_mean_size": 32.4, "mean_absolute_difference_in_changes_between_members_as_percent_of_their_mean_size": 12.5}}}]}